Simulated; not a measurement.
{"formula": "K2BaCdP2", "space_group": "Pmc2_1", "property": "relaxed structure and formation energy", "method": {"name": "r²SCAN+rVV10", "program": "dft", "known_error": "On compounds with a large volume per atom in our tests, it missed measured formation enthalpies by 0.06 eV per atom and volumes by 1.7% on average. Its competing phases and elements may have used any of our builds. Put on one zero, their energies agreed within 0.13 meV per atom in nine of ten, but about one magnetic run in fifty ended in another state."}, "notes": ["A learned potential took the relaxation's first steps, and DFT finished it. No distortion of lower symmetry was looked for, except any that an order of spins or orbitals brings, so the crystal may be unstable against one.", "The hull is built from a list of measured and predicted phases of these elements, in the same method. Most of those were relaxed by a learned potential and then loosely by DFT, which in a few left the potential's cell as it was.", "A label such as K1 counts that element's sites, in the structure's order.", "The formation energy is relative to bcc K, bcc Ba, hcp Cd and black P (measured enthalpies usually start from red P or else from white P, which lies higher).", "Our list of phases has no other structure of this formula, so none was compared."], "caution": "Some of these results are doubtful; see the notes after them.", "structure": {"cell": {"a": 4.659, "b": 9.167, "c": 7.937}, "sites": [["K", "2a", 0, 0.1635, 0], ["K", "2b", 0.5, 0.0745, 0.3273], ["Ba", "2a", 0, 0.4407, 0.3485], ["Cd", "2b", 0.5, 0.3171, 0.692], ["P", "2a", 0, 0.1787, 0.6088], ["P", "2b", 0.5, 0.3925, 0.0508]], "relaxed_in": "r²SCAN+rVV10", "before_relaxation": {"source": "a calculated one, made by putting other elements into a structure from the Materials Project or the Crystallography Open Database and relaxing it with the learned potential PET-OMat", "space_group": "Pmc2_1", "cell": {"a": 4.709, "b": 9.326, "c": 8.096}, "sites": [["K", "2a", 0, 0.1655, 0], ["K", "2b", 0.5, 0.0815, 0.3333], ["Ba", "2a", 0, 0.4433, 0.3599], ["Cd", "2b", 0.5, 0.3165, 0.6939], ["P", "2a", 0, 0.1782, 0.6131], ["P", "2b", 0.5, 0.3939, 0.0614]]}}, "values": {"formation_energy_eV_per_atom": -0.722, "energy_above_hull_meV_per_atom": 0, "cohesive_energy_eV_per_atom": 2.8, "band_gap_eV": 0.74, "gap_is_direct": false, "least_direct_gap_eV": 0.77, "density_g_per_cm3": 3.82, "volume_Å3_per_atom": 28.25, "magnetic_order": "none", "dimensions_of_bonding": 3, "is_polar": true, "nearest_neighbours_Å": {"Cd–P": 2.73, "K–P": 3.11, "Ba–P": 3.17}, "neighbours": {"K1": "4 P (1 at 3.11, 2 at 3.16 and 1 at 3.25 Å) [KP₄, with angles of 95, 96, 108 and 127°]", "K2": "5 P (2 at 3.37, 1 at 3.65 and 2 at 3.72 Å), 4 K (2 at 3.47 and 2 at 3.58 Å) and 2 Cd at 3.65 and 3.75 Å", "Ba": "5 P (1 at 3.17, 2 at 3.22 and 2 at 3.35 Å) and 2 Cd at 3.45 Å [1 more P at 3.97 Å]", "Cd": "4 P (2 at 2.73, 1 at 2.89 and 1 at 2.93 Å) and 2 Ba at 3.45 Å [CdP₄ tetrahedron, angles 99 to 117°]", "P1": "2 Cd at 2.73 Å (117° apart), 6 K at 3.11 to 3.72 Å and 1 Ba at 3.17 Å", "P2": "2 Cd at 2.89 and 2.93 Å, 3 K (2 at 3.16 and 1 at 3.65 Å) and 4 Ba (2 at 3.22 and 2 at 3.35 Å)"}, "shortest_distances_of_other_pairs_Å": {"K–Ba": 3.76}, "lowest_mixture_of_other_formulas": [{"formula": "K4CdP2", "space_group": "R-3m", "share_of_atoms": 0.583, "formation_energy_eV_per_atom": -0.458, "structure_is_from": "the Materials Project"}, {"formula": "Ba2CdP2", "space_group": "Cmc2_1", "share_of_atoms": 0.417, "formation_energy_eV_per_atom": -1.088, "structure_is_by_analogy": true}], "energy_above_that_mixture_meV_per_atom": -2}, "notes_on_the_results": {"notes": ["Through its 5 P, Ba shares edges with 4 Ba and 4 Cd, and corners with 4 Ba (Ba–P–Ba 143°) and 2 Cd. Through its 4 P, Cd shares edges with 4 Ba, and corners with 2 Ba and 4 Cd (Cd–P–Cd 117 to 126°). That count leaves out K.", "No moments survive from a start with parallel spins.", "The band gap is indirect, from the zone-boundary point k = (0, 0.5, 0) to Γ. The least direct gap lies at Γ. Here k is in the reciprocal axes of the conventional cell.", "At its size, the gap in r²SCAN+rVV10 is typically 20 to 40% too narrow, by our tests, and can be under half the real one."]}, "run_times": {"relaxation_and_ground_state": ["The learned potential PET-MAD, first guess at the structure, which DFT may not use (12 atoms): 15 s on 4 vCPUs (AMD EPYC).", "r²SCAN+rVV10 single point, 3 runs (12 atoms): from 21 s (45 k-points, spin-polarised) to 43 s (128 k-points) on 4 vCPUs, summing to 86 s.", "r²SCAN+rVV10 relaxation (12 atoms, 60 k-points, 5 steps): 19 s on 16 vCPUs (AMD EPYC).", "r²SCAN+rVV10 single point with band energies (12 atoms, 72 k-points, bands at 88 k-points): 10 s on 16 vCPUs (AMD EPYC).", "r²SCAN+rVV10 single point with band energies (12 atoms, 72 k-points, bands at 8 k-points): 31 s on 4 vCPUs (Intel Xeon Platinum 8259CL).", "Together these used 17 vCPU-minutes."]}}